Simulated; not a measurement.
{"formula": "Cs2MoSe4", "space_group": "Pnma", "property": "lattice thermal conductivity", "of": {"temperature_K": 300}, "method": {"name": "the phonons' Boltzmann equation with three-phonon, four-phonon and isotope scattering, and wave-like tunnelling between branches, on forces from r²SCAN+rVV10", "program": "The DFT code, phono3py 4.13 and FourPhonon 1.3, with our own scripts for the force constants", "known_error": "In our test of r²SCAN near 300 K on 7 crystals with such strongly damped phonons, it was typically a factor of 1.4 from the measured value, and mostly too low."}, "notes": ["The crystal is taken as perfectly ordered, and any mixing of its elements on one kind of site, as in a solid solution, would usually lower the conductivity, and greatly if their masses differ widely.", "The conductivity is a mean over directions, for the perfect lattice as it is at 0 K, whether or not that survives to this temperature.", "The force constants were fitted to the forces in 50 randomly displaced supercells, with Born charges found by perturbation theory with r²SCAN.", "The strongest bonds set the cubic forces' share, which says little of a loosely held atom.", "The carriers' medians are weighted by the heat that each mode carries, and that of the free path needn't be the product of the other two. These medians follow whichever modes still carry the heat, so more scattering can raise them.", "Branches are counted from the lowest at each wavevector.", "The phonons' mesh has 225 wavevectors, and a listed mode's share of the heat is that of all its equivalent wavevectors together. The modes nearest Γ also stand for the longer waves that the mesh misses, so their shares, and those of the lowest frequencies, depend on the mesh. The four-phonon rates are sampled at random, so the lifetime and share of a mode that is scattered mostly that way can be far off.", "Tunnelling between branches is in the conductivity, and is left out of the shares of the heat and of the medians.", "An element's sites are numbered in the order in which the structure lists them.", "Wavevectors q are in the reciprocal axes of the conventional cell.", "The remaining notes are on the crystal's structure and ground state.", "The gap in r²SCAN+rVV10 is typically 20 to 30% too narrow, by our tests."], "caution": "Some of these results are doubtful; see the notes after them.", "structure": {"cell": {"a": 10.344, "b": 7.436, "c": 13.044}, "sites": [["Cs", "4c", 0.0413, 0.25, 0.1616], ["Cs", "4c", 0.3404, 0.25, 0.8961], ["Mo", "4c", 0.2489, 0.25, 0.5797], ["Se", "4c", 0.2087, 0.25, 0.4054], ["Se", "4c", 0.4698, 0.25, 0.6124], ["Se", "8d", 0.1552, -0.0014, 0.652]], "relaxed_in": "r²SCAN+rVV10", "starting_structure": "a calculated one from the Materials Project"}, "values": {"conductivity_W_per_m_K": 0.35, "conductivity_by_axis_W_per_m_K": {"a": 0.29, "b": 0.47, "c": 0.29}, "isotopically_pure_conductivity_W_per_m_K": 0.35, "conductivity_in_100_nm_grains_W_per_m_K": 0.31, "conductivity_by_axis_within_one_100_nm_grain_W_per_m_K": {"a": 0.25, "b": 0.43, "c": 0.25}, "frequency_below_which_heat_is_carried_in_100_nm_grains_cm-1": {"50%": 21, "90%": 46}, "percent_of_heat_by_the_lowest_three_branches_in_100_nm_grains": 60, "lattice_thermal_diffusivity_mm2_per_s": 0.32, "isochoric_heat_capacity_MJ_per_m3_K": 1.1, "heat_carriers": {"median_free_path_nm": 9.6, "median_speed_km_per_s": 1.2, "median_lifetime_ps": 7.0, "percent_of_heat_capacity_that_carries_half_the_heat": 0.76}, "frequency_below_which_heat_is_carried_cm-1": {"50%": 19, "90%": 42}, "percent_of_heat_by_frequency_cm-1": {"0 to 10": 15, "10 to 20": 39, "20 to 30": 23, "30 to 40": 11, "40 to 50": 5, "50 to 60": 2, "over 60": 4}, "percent_of_heat_by_branch": {"1": 23, "2": 23, "3": 18, "4": 4, "5": 4, "6": 4, "7 to 84": 23}, "modes_that_carry_the_most_heat": [{"branch": 3, "at": "q = (0, 0, 1/5)", "equivalent_wavevectors": 2, "frequency_cm-1": 13, "speed_km_per_s": 2.4, "lifetime_ps": 20, "percent_of_heat": 2.9}, {"branch": 2, "at": "q = (0, 0, 1/5)", "equivalent_wavevectors": 2, "frequency_cm-1": 7, "speed_km_per_s": 1.4, "lifetime_ps": 59, "percent_of_heat": 2.8}, {"branch": 3, "at": "q = (1/5, 0, 1/5)", "equivalent_wavevectors": 4, "frequency_cm-1": 20, "speed_km_per_s": 2.2, "lifetime_ps": 12, "percent_of_heat": 2.8}, {"branch": 3, "at": "q = (0, 1/9, 0)", "equivalent_wavevectors": 2, "frequency_cm-1": 14, "speed_km_per_s": 2.6, "lifetime_ps": 17, "percent_of_heat": 2.7}, {"branch": 1, "at": "q = (1/5, 0, 0)", "equivalent_wavevectors": 2, "frequency_cm-1": 9, "speed_km_per_s": 1.3, "lifetime_ps": 40, "percent_of_heat": 2.4}, {"branch": 2, "at": "q = (0, 1/9, 0)", "equivalent_wavevectors": 2, "frequency_cm-1": 7, "speed_km_per_s": 1.3, "lifetime_ps": 52, "percent_of_heat": 2.2}, {"branch": 1, "at": "q = (0, 1/9, 1/5)", "equivalent_wavevectors": 4, "frequency_cm-1": 10, "speed_km_per_s": 1.3, "lifetime_ps": 29, "percent_of_heat": 2.2}, {"branch": 3, "at": "q = (0, 1/9, 1/5)", "equivalent_wavevectors": 4, "frequency_cm-1": 17, "speed_km_per_s": 2.2, "lifetime_ps": 10, "percent_of_heat": 2.1}], "heat_capacity_weighted_anharmonic_linewidth_percent_of_frequency": 4.5, "that_linewidth_without_four_phonon_scattering_percent": 3.0, "cubic_forces_at_classical_thermal_displacements_percent_of_harmonic": 21, "four_phonon_percent_of_heat_carrying_phonons_scattering": 17, "tunnelling_percent_of_conductivity": 29}, "ground_state": {"method": "r²SCAN+rVV10", "program": "dft", "energy_above_hull_meV_per_atom": 0, "magnetic_order": "none"}, "notes_on_the_results": {"notes": ["The conductivity would be 18% higher without four-phonon scattering, and unchanged in the relaxation-time approximation.", "Our own correction for the longest sound waves, which phono3py's mesh samples poorly, gives 11% of the conductivity.", "The grains' walls are taken to scatter every phonon. The conductivity in grains includes 0.10 W/(m K) of tunnelling, which was calculated again with the walls' scattering added to the modes' widths. The values by axis within one grain include tunnelling.", "Tunnelling isn't calculated again for the mean values without four-phonon scattering and with one isotope of each element, but is held at 0.10 W/(m K).", "By the fitted force constants, the lowest optical mode at Γ is 19 cm⁻¹, with 52% of its kinetic energy on Se (38% on Se3) and 39% on Cs (33% on Cs2); and the lowest mode of the waves that double the cell, at q = (0, 0, 1/2), is 14 cm⁻¹, moving the atoms mostly along b, with 49% of its kinetic energy on Se (26% on Se3 and 14% on Se2), 36% on Cs (19% on Cs1 and 17% on Cs2) and 15% on Mo. Under 40 cm⁻¹ the fit can be off by tens of cm⁻¹, and can hide a weak instability. A mode can be low because its atoms are heavy, so these shares needn't show which atom is held most loosely.", "At 300 K its phonons are strongly damped. Heat then also shifts their frequencies, which is left out, and can change the value by a third or more.", "A separate calculation of its harmonic spectrum, by frozen waves, found no imaginary mode at its own wavevectors."]}, "run_times": {"this_property": ["Drawing of randomly displaced supercells: 2 s on 4 vCPUs (AMD EPYC).", "r²SCAN+rVV10 single point, 54 runs: from 26 s (84 atoms, 3 k-points) to 4.5 min (140 atoms, 2×2×2 k-mesh) on 16 vCPUs (Intel Xeon), summing to 65 min.", "r²SCAN DFPT permittivity and Born charges with their ground state (28 atoms, 24 k-points, further k-points of its own for the field's response): 2.7 min on 16 vCPUs (Intel Xeon).", "phono3py and FourPhonon, phonon Boltzmann transport with three-phonon scattering and randomly sampled four-phonon processes, after a fit of force constants to given forces (28 atoms, 225 three-phonon q-points): 6.2 min on 16 vCPUs (AMD EPYC).", "Together these used 20 vCPU-hours."]}}